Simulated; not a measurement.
{"formula": "Li2GeO3", "space_group": "Cmc2_1", "property": "the electronic and static permittivities, Born charges and optical vibrations at Γ", "method": {"name": "the dielectric response, starting from the crystal as relaxed in PBEsol", "program": "our DFT code", "run_in": "PBEsol", "as_run": ["Our DFT code calculated the response to a field and the vibrations at Γ by perturbation theory in PBEsol, for the relaxed crystal."], "by_quantity": ["birefringence: PBEsol, of the electrons alone, at long wavelengths; in size", "refractive index: PBEsol, of the electrons alone, at long wavelengths"], "in_general": "Perturbation theory gives the electronic permittivity and, except in most magnets, the Born charges. Where it can't take the ground state's functional, another stands in. Harmonic vibrations give the ions' part. Against measurements, r²SCAN's electronic permittivity was typically 5% off (HSE06's 2%), at worst 31% high or 66% low, and the top frequency 3%. Across 120 crystals, r²SCAN's static permittivity was typically 4% off below 20, and 21% above. Our DFT code gives the electrons' response and force constants. A repeat uses VASP. Our own scripts take slopes where runs give only forces or Berry phases, impose symmetry and sum rules, find the modes, and apply Gonze and Lee's formulas."}, "notes": ["Our DFT code calculated the response to a field and the vibrations at Γ by perturbation theory in PBEsol, for the relaxed crystal."], "structure": {"cell": {"a": 9.609, "b": 5.463, "c": 4.854}, "sites": [["Li", "8b", 0.1753, 0.158, 0], ["Ge", "4a", 0, 0.3208, 0.4909], ["O", "4a", 0, 0.3636, 0.8645], ["O", "8b", 0.1537, 0.1812, 0.3977]], "relaxed_in": "PBEsol", "starting_structure": "a measured one from the Crystallography Open Database"}, "values": {"electronic_permittivity": 3.07, "static_permittivity": 6.8, "refractive_index": 1.752, "birefringence": 0.046, "lowest_optical_vibration_at_Γ_in_cm⁻¹": 150, "highest_vibration_at_Γ_without_the_longitudinal_shift_in_cm⁻¹": 785, "highest_vibration_at_Γ_with_the_longitudinal_shift_in_cm⁻¹": 875}, "notes_on_the_results": {"notes": ["Electronic permittivity ε∞, with the ions held: 3.01 along a, 3.02 along b and 3.17 along c, with a mean of 3.07. Well below the gap and above the vibrations, the mean gives a refractive index of 1.752, and the birefringence is 0.046.", "Born charges in e, as means over directions: Li +1.04, Ge +3.02 (principal values +2.73, +2.99 and +3.34), O1 −1.83 (principal values −2.76, −1.56 and −1.15), O2 −1.64 (principal values −2.03, −1.47 and −1.43). For a shift and a field along c they are +1.03, +3.34, −2.42 and −1.49.", "Static permittivity, with the ions free and the cell held: 6.08 along a, 6.38 along b and 8.05 along c, with a mean of 6.84. Of the 3.77 that the ions add to the mean, 0.63 comes from the vibration at 336 cm⁻¹ (kinetic energy 71% Li, 17% O and 12% Ge), 0.39 from that at 425 cm⁻¹ (76% Li and 24% O) and 0.34 from that at 360 cm⁻¹ (67% Li and 32% O). The lowest vibration that adds 0.1 or more is at 257 cm⁻¹ (40% O, 33% Ge and 27% Li), and adds 0.10. The polar vibrations' mean frequency, weighted by what each adds and taken over inverse squares, is 402 cm⁻¹. That leaves out those under 257 cm⁻¹, which together add only 0.09.", "Optical vibrations at Γ, without the longitudinal shift, run from 150 to 785 cm⁻¹, and number 33. The lowest one's kinetic energy is 62% Ge and 32% O, and the highest one's 79% O and 21% Ge. With the field that a long polar wave brings, the highest frequency in any direction is 875 cm⁻¹, and that vibration's kinetic energy is 75% O and 19% Ge."]}, "run_times": {"this_calculation": ["Our DFT code, PBEsol DFPT Γ-point phonons, permittivity and Born charges with their ground state (12 atoms, 96 k-points, 384-point k-mesh for the field's response in a reduced basis): 55 s on 16 vCPUs (Intel Xeon)."]}}